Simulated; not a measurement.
{"formula": "Ra2EuSbO6", "space_group": "Fm-3m", "property": "Bader charges", "method": {"name": "r²SCAN, with Bader's analysis of the density", "program": "our DFT code", "known_error": "In our tests on over 100 crystals, our DFT code's and VASP's mean charges of an element differed by 0.01 e in the median, and by about 0.3 e at most, in perchlorates, where our DFT code's match a calculation with all the electrons."}, "notes": ["A Bader charge is not an oxidation state: in a salt it's usually smaller, and in an alloy it also counts how the atoms share the space.", "Our own script averages the atoms' charges, and gives any maximum of the density on a bond between two like atoms of a non-metal or metalloid to those atoms.", "The values leave out spin–orbit coupling.", "The remaining notes are on the crystal's structure and ground state.", "Nearly all the compounds of Ra from which the hull is built are copies of like elements' compounds, so a missing competing phase is likelier than usual.", "r²SCAN puts Eu's filled 4f levels too high, which narrows the gap of a compound of divalent Eu or closes it, and its volume can be 5% too small. It also binds trivalent Eu too weakly, by about 0.6 eV for each Eu atom beyond its usual error, in our test against measurement.", "Beside the open 4f shell of trivalent Ce, Eu or Yb, the gap in r²SCAN usually opens at the 4f levels, and was 4 to 8 times too narrow in our tests on five oxides.", "r²SCAN can choose the wrong magnetic order, or give one to a crystal that really has none."], "caution": "The crystal's structure or ground state is in some doubt; see the notes after the results.", "structure": {"cell": {"a": 8.598}, "sites": [["Ra", "8c", 0.25, 0.25, 0.25], ["Eu", "4a", 0, 0, 0], ["Sb", "4b", 0.5, 0.5, 0.5], ["O", "24e", 0.2668, 0, 0]], "relaxed_in": "r²SCAN", "starting_structure": "a guess, made by putting other elements into another crystal's structure, with its cell estimated from like compounds, by learned potentials and a fit to DFT's volumes"}, "values": {"mean_charges_e": {"Ra": 1.62, "Eu": 2.06, "Sb": 3.01, "O": -1.38}, "mean_basin_volumes_Å3": {"Ra": 25.8, "Eu": 14.4, "Sb": 8.9, "O": 14.0}}, "ground_state": {"method": "r²SCAN", "program": "our DFT code", "energy_above_hull_meV_per_atom": 0, "magnetic_order": "ferromagnetic"}, "notes_on_the_results": {"notes": ["The remaining notes are on the crystal's structure and ground state.", "Its Eu has a moment of about 6 μB, which marks it as trivalent, or nearly so. The real trivalent ion has no moment in its ground state, since its orbital moment, which is left out here, cancels its spin. r²SCAN also puts its one empty majority-spin 4f level at or just above the Fermi level, which closes any real gap or makes it far too narrow.", "A distortion to a lower symmetry strains the crystal by up to 0.3%, which is averaged out in the structure that is given."]}, "run_times": {"this_property": ["Our DFT code, r²SCAN single point with Bader charges (10 atoms, 6×6×6 k-mesh, spin-polarised): 80 s on 4 vCPUs (Intel Xeon)."]}}